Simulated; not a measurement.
{"formula": "Mg3WN4", "space_group": "Pmn2_1", "property": "spontaneous polarisation and its reversal", "method": {"name": "r²SCAN, by the Berry phase along a path from a relaxed non-polar structure, at 0 K", "program": "The DFT code, with our own scripts for that structure, the path, the branch and the barrier", "known_error": "In our tests on 22 ferroelectric phases, the polarisation at 0 K was typically 28% from the one measured at finite temperature and usually too high, by half or more in all five with barriers under 5 meV per atom. At worst it was 6.6 times the measured one in SrBi₂Ta₂O₉ and 3.5 times in Sn₂P₂S₆, or 1.9 and 2.3 times other published values, which we took up only after seeing those misses. No measurement tests the barrier or the field."}, "notes": ["The polarisation is the change from the reference, a non-polar structure halfway to the reversed crystal, on the one branch that the Berry phase follows over 7 points of a path from there to the crystal, which are interpolated and not relaxed. It is the charge that this route carries, and one that moves other atoms, or turns whole molecules, can give another size or the opposite sign.", "The reference was relaxed with its symmetry held, and is given with its own axes, origin and order of sites.", "The shifts of the crystal's sites run from the reference to the crystal, and are measured from the mean of the N atoms.", "The reference is the top of the path. Another route could be easier.", "The ideal field comes from the path's steepest slope of the energy against the polarisation, with the whole crystal turning over at once. Real crystals switch at far lower fields, by moving the walls between domains, if they don't break down first.", "The values leave out spin–orbit coupling.", "The remaining notes are on the crystal's structure and ground state.", "The gap in r²SCAN is typically 20 to 30% too narrow, by our tests."], "values": {"spontaneous_polarisation_μC_per_cm2": 114, "switching_barrier_upper_bound_meV_per_atom": 75.3, "polar_well_depth_upper_bound_meV_per_atom": 75.3, "ideal_switching_field_upper_bound_MV_per_cm": 24.5, "its_components_along_the_axes_μC_per_cm2": {"c": -114}, "quanta_between_branches_μC_per_cm2": {"c": 40.9}, "shifts_along_the_polarisation_Å": {"Mg1": 0.57, "Mg2": 0.57, "W": 0.61, "N1": 0.05, "N2": -0.16, "N3": 0.05}, "reference_band_gap_eV": 1.38, "reference_energy_above_the_crystal_meV_per_atom": 75.3, "reference_structure": {"space_group": "Pmmn", "origin_choice": 2, "cell": {"a": 4.263, "b": 7.144, "c": 6.161}, "sites": [["Mg", "2a", 0.25, 0.25, 0.1656], ["Mg", "4e", 0.25, 0.5048, 0.6676], ["W", "2b", 0.25, 0.75, 0.1694], ["N", "2a", 0.25, 0.25, 0.8291], ["N", "2b", 0.25, 0.75, 0.8613], ["N", "4e", 0.25, 0.52, 0.3231]]}}, "structure": {"cell": {"a": 6.734, "b": 5.821, "c": 5.244}, "sites": [["Mg", "2a", 0, 0.1622, 0], ["Mg", "4b", 0.2477, 0.3312, 0.4994], ["W", "2a", 0, 0.8295, 0.4911], ["N", "2a", 0, 0.1361, 0.5978], ["N", "2a", 0, 0.8271, 0.1378], ["N", "4b", 0.2308, 0.6772, 0.5986]], "relaxed_in": "r²SCAN", "starting_structure": "a calculated one from the Open Quantum Materials Database"}, "ground_state": {"method": "r²SCAN", "program": "dft", "energy_above_hull_meV_per_atom": 0, "magnetic_order": "none"}, "notes_on_the_results": {"notes": ["The path has a gap at every point that was calculated."]}, "run_times": {"this_property": ["r²SCAN relaxation, 2 runs (16 atoms, 48 k-points): 15 s (2 steps) and 65 s (10 steps) on 4 vCPUs (Intel Xeon).", "r²SCAN single point (16 atoms, 210 k-points): 18 s on 4 vCPUs (Intel Xeon).", "r²SCAN single point with band energies (16 atoms, 48 k-points, bands at 87 k-points): 9 s on 16 vCPUs (Intel Xeon).", "r²SCAN single point with band energies, 3 runs (16 atoms, 48 k-points): from 12 s (bands at 4 k-points) to 18 s (bands at 7 k-points) on 4 vCPUs (Intel Xeon), summing to 46 s.", "r²SCAN single point with Berry-phase polarisation, 7 runs (16 atoms, 240 k-points): 62 s to 2.1 min each on 4 vCPUs (Intel Xeon), summing to 11 min.", "Together these used 56 vCPU-minutes."]}}